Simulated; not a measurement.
{"formula": "MgV2O4", "space_group": "P1", "property": "electric field gradients and quadrupole couplings", "method": {"name": "r²SCAN+U (U = 1 eV on V)", "program": "dft", "known_error": "In our tests on 74 crystals, none a known magnet or with a U, 83 quadrupole couplings lay typically 10% from the measured ones, but small ones can be far off, and in four salts with nearly degenerate d orbitals Fe's Mössbauer splittings were mostly 1.6 to 3 times too large."}, "notes": ["The gradients are for atoms at rest. Vzz is the tensor's principal value of largest size. A coupling is the size of eQVzz/h, for the isotope's tabulated quadrupole moment Q (Stone, IAEA, INDC(NDS)-0833, 2021). A site's number counts its element's sites in the structure's order.", "The gradients are those of the magnetic state, whose order, uneven filling of the orbitals or slight distortion can give a site a gradient or an asymmetry that the structure's symmetry forbids. Where it makes a site's atoms differ, the largest is given. An NQR line leaves out the hyperfine field of that order, which would split it.", "The remaining notes are on the crystal's structure and ground state.", "In our tests on oxides, the gap in r²SCAN with a U missed measured ones by 0.5 eV on average, and was about as often too wide as too narrow.", "r²SCAN+U can choose the wrong magnetic order, or give one to a crystal that really has none.", "With a U, an order of the d orbitals can distort a crystal far more than it really does."], "caution": "Some of these results are doubtful; see the notes after them.", "structure": {"cell": {"a": 5.936, "b": 5.938, "c": 14.663, "alpha": 89.62, "beta": 89.63, "gamma": 60.23}, "sites": [["Mg", "1a", 0, 0, 0], ["Mg", "1a", 0.0009, 0.9966, 0.6225], ["Mg", "1a", 0.3263, 0.3366, 0.3339], ["Mg", "1a", 0.3336, 0.3321, 0.7061], ["Mg", "1a", 0.6656, 0.6669, 0.0425], ["Mg", "1a", 0.9971, 0.0018, 0.3767], ["V", "1a", 0.0016, 0.4945, 0.4982], ["V", "1a", 0.1608, 0.1657, 0.1652], ["V", "1a", 0.1618, 0.674, 0.1643], ["V", "1a", 0.3332, 0.3332, 0.9561], ["V", "1a", 0.3358, 0.8324, 0.8313], ["V", "1a", 0.4983, 0.0007, 0.4984], ["V", "1a", 0.4982, 0.4945, 0.4976], ["V", "1a", 0.6632, 0.67, 0.2885], ["V", "1a", 0.669, 0.1668, 0.1649], ["V", "1a", 0.6689, 0.6633, 0.6643], ["V", "1a", 0.8309, 0.832, 0.8311], ["V", "1a", 0.8327, 0.334, 0.8311], ["O", "1a", 0.0133, 0.4995, 0.2447], ["O", "1a", 0.1546, 0.6839, 0.9096], ["O", "1a", 0.1663, 0.1513, 0.9108], ["O", "1a", 0.1697, 0.1847, 0.4213], ["O", "1a", 0.1769, 0.6449, 0.424], ["O", "1a", 0.3082, 0.8395, 0.0869], ["O", "1a", 0.3297, 0.331, 0.0865], ["O", "1a", 0.3377, 0.3183, 0.574], ["O", "1a", 0.3648, 0.8124, 0.5792], ["O", "1a", 0.4847, 0.0226, 0.2427], ["O", "1a", 0.4873, 0.4929, 0.2429], ["O", "1a", 0.5038, 0.5208, 0.7517], ["O", "1a", 0.515, 0.9752, 0.7546], ["O", "1a", 0.6377, 0.1805, 0.4215], ["O", "1a", 0.6605, 0.6755, 0.4189], ["O", "1a", 0.6738, 0.6602, 0.906], ["O", "1a", 0.6847, 0.1625, 0.9118], ["O", "1a", 0.8172, 0.3547, 0.5765], ["O", "1a", 0.8278, 0.8074, 0.5808], ["O", "1a", 0.8424, 0.8468, 0.0892], ["O", "1a", 0.846, 0.3083, 0.0886], ["O", "1a", 0.9719, 0.5054, 0.7505], ["O", "1a", 0.994, 0.0031, 0.7587], ["O", "1a", 0.9982, 0.006, 0.2416]], "relaxed_in": "r²SCAN+U (U = 1 eV on V)", "starting_structure": "a calculated one from the Materials Project"}, "values": {"sites": {"Mg1": {"Vzz_1e21_V_per_m2": -0.44, "asymmetry": 0.81, "isotope": "25Mg", "quadrupole_coupling_size_MHz": 2.13, "highest_NQR_line_MHz": 0.582}, "Mg2": {"Vzz_1e21_V_per_m2": 0.43, "asymmetry": 0.77, "isotope": "25Mg", "quadrupole_coupling_size_MHz": 2.06, "highest_NQR_line_MHz": 0.566}, "Mg3": {"Vzz_1e21_V_per_m2": -0.48, "asymmetry": 0.82, "isotope": "25Mg", "quadrupole_coupling_size_MHz": 2.32, "highest_NQR_line_MHz": 0.631}, "Mg4": {"Vzz_1e21_V_per_m2": -0.55, "asymmetry": 0.32, "isotope": "25Mg", "quadrupole_coupling_size_MHz": 2.66, "highest_NQR_line_MHz": 0.783}, "Mg5": {"Vzz_1e21_V_per_m2": 0.39, "asymmetry": 0.76, "isotope": "25Mg", "quadrupole_coupling_size_MHz": 1.88, "highest_NQR_line_MHz": 0.519}, "Mg6": {"Vzz_1e21_V_per_m2": -0.24, "asymmetry": 0.92, "isotope": "25Mg", "quadrupole_coupling_size_MHz": 1.14, "highest_NQR_line_MHz": 0.305}, "V1": {"Vzz_1e21_V_per_m2": -6.65, "asymmetry": 0.2, "Vzz_axis": "towards a neighbouring O", "isotope": "51V", "quadrupole_coupling_size_MHz": 8.37, "highest_NQR_line_MHz": 1.79}, "V2": {"Vzz_1e21_V_per_m2": -7.82, "asymmetry": 0.24, "Vzz_axis": "at 84° to its shortest bond (to O)", "isotope": "51V", "quadrupole_coupling_size_MHz": 9.83, "highest_NQR_line_MHz": 2.1}, "V3": {"Vzz_1e21_V_per_m2": -7.24, "asymmetry": 0.27, "Vzz_axis": "at 78° to its shortest bond (to O)", "isotope": "51V", "quadrupole_coupling_size_MHz": 9.11, "highest_NQR_line_MHz": 1.94}, "V4": {"Vzz_1e21_V_per_m2": -0.46, "asymmetry": 0.59, "Vzz_axis": "at 38° to its shortest bond (to O)", "isotope": "51V", "quadrupole_coupling_size_MHz": 0.573, "highest_NQR_line_MHz": 0.118}, "V5": {"Vzz_1e21_V_per_m2": -6.76, "asymmetry": 0.8, "Vzz_axis": "at 73° to its shortest bond (to O)", "isotope": "51V", "quadrupole_coupling_size_MHz": 8.5, "highest_NQR_line_MHz": 1.7}, "V6": {"Vzz_1e21_V_per_m2": -8.26, "asymmetry": 0.26, "Vzz_axis": "at 73° to its shortest bond (to O)", "isotope": "51V", "quadrupole_coupling_size_MHz": 10.4, "highest_NQR_line_MHz": 2.21}, "V7": {"Vzz_1e21_V_per_m2": -6.89, "asymmetry": 0.28, "Vzz_axis": "at 68° to its shortest bond (to O)", "isotope": "51V", "quadrupole_coupling_size_MHz": 8.66, "highest_NQR_line_MHz": 1.84}, "V8": {"Vzz_1e21_V_per_m2": 0.31, "asymmetry": 0.23, "Vzz_axis": "at 19° to its shortest bond (to O)", "isotope": "51V", "quadrupole_coupling_size_MHz": 0.384, "highest_NQR_line_MHz": 0.082}, "V9": {"Vzz_1e21_V_per_m2": -6.82, "asymmetry": 0.61, "Vzz_axis": "at 68° to its shortest bond (to O)", "isotope": "51V", "quadrupole_coupling_size_MHz": 8.57, "highest_NQR_line_MHz": 1.76}, "V10": {"Vzz_1e21_V_per_m2": -7.7, "asymmetry": 0.07, "Vzz_axis": "at 67° to its shortest bond (to O)", "isotope": "51V", "quadrupole_coupling_size_MHz": 9.69, "highest_NQR_line_MHz": 2.07}, "V11": {"Vzz_1e21_V_per_m2": -7.46, "asymmetry": 0.03, "Vzz_axis": "at 84° to its shortest bond (to O)", "isotope": "51V", "quadrupole_coupling_size_MHz": 9.38, "highest_NQR_line_MHz": 2.01}, "V12": {"Vzz_1e21_V_per_m2": -7.59, "asymmetry": 0.21, "Vzz_axis": "at 74° to its shortest bond (to O)", "isotope": "51V", "quadrupole_coupling_size_MHz": 9.54, "highest_NQR_line_MHz": 2.04}, "O1": {"Vzz_1e21_V_per_m2": 2.75, "asymmetry": 0.59, "isotope": "17O", "quadrupole_coupling_size_MHz": 1.7, "highest_NQR_line_MHz": 0.482}, "O2": {"Vzz_1e21_V_per_m2": 2.37, "asymmetry": 0.75, "isotope": "17O", "quadrupole_coupling_size_MHz": 1.47, "highest_NQR_line_MHz": 0.405}, "O3": {"Vzz_1e21_V_per_m2": 2.52, "asymmetry": 0.67, "isotope": "17O", "quadrupole_coupling_size_MHz": 1.56, "highest_NQR_line_MHz": 0.436}, "O4": {"Vzz_1e21_V_per_m2": -1.32, "asymmetry": 0.53, "isotope": "17O", "quadrupole_coupling_size_MHz": 0.816, "highest_NQR_line_MHz": 0.233}, "O5": {"Vzz_1e21_V_per_m2": -0.74, "asymmetry": 0.42, "isotope": "17O", "quadrupole_coupling_size_MHz": 0.458, "highest_NQR_line_MHz": 0.133}, "O6": {"Vzz_1e21_V_per_m2": -1.45, "asymmetry": 0.08, "isotope": "17O", "quadrupole_coupling_size_MHz": 0.896, "highest_NQR_line_MHz": 0.268}, "O7": {"Vzz_1e21_V_per_m2": 2.59, "asymmetry": 0.35, "isotope": "17O", "quadrupole_coupling_size_MHz": 1.6, "highest_NQR_line_MHz": 0.469}, "O8": {"Vzz_1e21_V_per_m2": 1.12, "asymmetry": 0.54, "isotope": "17O", "quadrupole_coupling_size_MHz": 0.696, "highest_NQR_line_MHz": 0.199}, "O9": {"Vzz_1e21_V_per_m2": -0.85, "asymmetry": 0.34, "isotope": "17O", "quadrupole_coupling_size_MHz": 0.529, "highest_NQR_line_MHz": 0.155}, "O10": {"Vzz_1e21_V_per_m2": 2.3, "asymmetry": 0.64, "isotope": "17O", "quadrupole_coupling_size_MHz": 1.43, "highest_NQR_line_MHz": 0.4}, "O11": {"Vzz_1e21_V_per_m2": 2.38, "asymmetry": 0.38, "isotope": "17O", "quadrupole_coupling_size_MHz": 1.47, "highest_NQR_line_MHz": 0.43}, "O12": {"Vzz_1e21_V_per_m2": 1.21, "asymmetry": 0.61, "isotope": "17O", "quadrupole_coupling_size_MHz": 0.749, "highest_NQR_line_MHz": 0.211}, "O13": {"Vzz_1e21_V_per_m2": -1.26, "asymmetry": 0.76, "isotope": "17O", "quadrupole_coupling_size_MHz": 0.783, "highest_NQR_line_MHz": 0.215}, "O14": {"Vzz_1e21_V_per_m2": -1.8, "asymmetry": 0.9, "isotope": "17O", "quadrupole_coupling_size_MHz": 1.12, "highest_NQR_line_MHz": 0.3}, "O15": {"Vzz_1e21_V_per_m2": 2.46, "asymmetry": 0.48, "isotope": "17O", "quadrupole_coupling_size_MHz": 1.52, "highest_NQR_line_MHz": 0.439}, "O16": {"Vzz_1e21_V_per_m2": -0.8, "asymmetry": 0.64, "isotope": "17O", "quadrupole_coupling_size_MHz": 0.495, "highest_NQR_line_MHz": 0.139}, "O17": {"Vzz_1e21_V_per_m2": -2.88, "asymmetry": 0.99, "isotope": "17O", "quadrupole_coupling_size_MHz": 1.78, "highest_NQR_line_MHz": 0.473}, "O18": {"Vzz_1e21_V_per_m2": 1.6, "asymmetry": 0.1, "isotope": "17O", "quadrupole_coupling_size_MHz": 0.99, "highest_NQR_line_MHz": 0.296}, "O19": {"Vzz_1e21_V_per_m2": -1.11, "asymmetry": 0.66, "isotope": "17O", "quadrupole_coupling_size_MHz": 0.688, "highest_NQR_line_MHz": 0.192}, "O20": {"Vzz_1e21_V_per_m2": -1.31, "asymmetry": 0.16, "isotope": "17O", "quadrupole_coupling_size_MHz": 0.809, "highest_NQR_line_MHz": 0.242}, "O21": {"Vzz_1e21_V_per_m2": -2.13, "asymmetry": 0.63, "isotope": "17O", "quadrupole_coupling_size_MHz": 1.32, "highest_NQR_line_MHz": 0.371}, "O22": {"Vzz_1e21_V_per_m2": -1.38, "asymmetry": 0.86, "isotope": "17O", "quadrupole_coupling_size_MHz": 0.855, "highest_NQR_line_MHz": 0.231}, "O23": {"Vzz_1e21_V_per_m2": -0.8, "asymmetry": 0.97, "isotope": "17O", "quadrupole_coupling_size_MHz": 0.498, "highest_NQR_line_MHz": 0.132}, "O24": {"Vzz_1e21_V_per_m2": 0.85, "asymmetry": 0.82, "isotope": "17O", "quadrupole_coupling_size_MHz": 0.525, "highest_NQR_line_MHz": 0.143}}}, "ground_state": {"method": "r²SCAN+U", "program": "dft", "energy_above_hull_meV_per_atom": 27, "magnetic_order": "ferrimagnetic"}, "notes_on_the_results": {"notes": ["By Löwdin's projections, V10's d orbitals hold 3.30 electrons, and dxy + dx²−y² − (dxz + dyz)/2 − dz² is −0.58, with z along the axis of Vzz; V2's d orbitals hold 3.30 electrons, and dxy + dx²−y² − (dxz + dyz)/2 − dz² is −0.58, with z along the axis of Vzz; V6's d orbitals hold 3.30 electrons, and dxy + dx²−y² − (dxz + dyz)/2 − dz² is −0.61, with z along the axis of Vzz. These counts move charge from anions to cations, so they compare only between sites with like neighbours, and to about 0.03 electron. A positive imbalance makes Vzz more positive, but uneven p orbitals, which aren't counted, often outweigh it.", "Where the asymmetry is near 1, Vzz's sign and axis say little.", "The remaining notes are on the crystal's structure and ground state.", "The crystal's relaxation began in space group P3m1 with 42 atoms in the primitive cell, and didn't keep that symmetry.", "The crystal lies 27 meV per atom above another structure of this formula, one from the Materials Project in space group I4_1/a.", "The electrons with a U may settle in several states, and this is the lowest that a search found in this cell."]}, "run_times": {"this_property": ["r²SCAN+U single point with electric field gradients (42 atoms, 128 k-points, spin-polarised): 6.9 min on 16 vCPUs (AMD EPYC).", "r²SCAN+U single point (42 atoms, 128 k-points, spin-polarised): 8.7 min on 16 vCPUs (AMD EPYC).", "Together these used 4.1 vCPU-hours."]}}